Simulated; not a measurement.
{"formula": "SrCuTe2Se4", "space_group": "I-42m", "property": "electric field gradients and quadrupole couplings", "method": {"name": "r²SCAN+rVV10", "program": "dft", "known_error": "In our tests on 74 crystals, 83 quadrupole couplings of various elements lay typically 10% from the measured ones, and within 25% four times in five, though small ones can be far off."}, "notes": ["The gradients are for atoms at rest. Vzz is the tensor's principal value of largest size. A coupling is the size of eQVzz/h, for the isotope's tabulated quadrupole moment Q (Stone, IAEA, INDC(NDS)-0833, 2021).", "Spin–orbit coupling is left out, which can move the gradients at and beside Te. In our tests it moved some heavy elements' by next to nothing, and Bi's in Bi₂Se₃ by over half."], "caution": "Some of these results are doubtful; see the notes after them.", "structure": {"cell": {"a": 7.414, "c": 7.58}, "sites": [["Sr", "2a", 0, 0, 0], ["Cu", "2b", 0, 0, 0.5], ["Te", "4d", 0, 0.5, 0.25], ["Se", "8i", 0.1974, 0.1974, 0.3368]], "relaxed_in": "r²SCAN+rVV10", "starting_structure": "a calculated one from the Alexandria database"}, "values": {"sites": {"Sr": {"Vzz_1e21_V_per_m2": -2.49, "asymmetry": 0.0, "isotope": "87Sr", "quadrupole_coupling_size_MHz": 18.4, "highest_NQR_line_MHz": 3.07}, "Cu": {"Vzz_1e21_V_per_m2": -1.0, "asymmetry": 0.0, "Vzz_axis": "along c", "isotope": "63Cu", "quadrupole_coupling_size_MHz": 5.33, "highest_NQR_line_MHz": 2.66}, "Te": {"Vzz_1e21_V_per_m2": -62.6, "asymmetry": 0.0}, "Se": {"Vzz_1e21_V_per_m2": 35.8, "asymmetry": 0.4}}}, "ground_state": {"method": "r²SCAN+rVV10", "program": "dft", "energy_above_hull_meV_per_atom": 88, "magnetic_order": "none"}, "notes_on_the_results": {"notes": ["By Löwdin's projections, Cu's d orbitals hold 9.74 electrons, and dxy + dx²−y² − (dxz + dyz)/2 − dz² is −0.07, with z along the axis of Vzz. These counts move charge from anions to cations, so they compare only between sites with like neighbours, and to about 0.03 electron. A positive imbalance makes Vzz more positive, but uneven p orbitals, which aren't counted, often outweigh it.", "At Sr, Te and Se, a coarser mesh of k-points may change the gradient by up to a quarter, or by 0.04 × 10²¹ V/m² where it is small."]}, "run_times": {"this_property": ["r²SCAN+rVV10 single point with electric field gradients, 2 runs (8 atoms): 15 s (864 k-points) and 26 s (1,944 k-points) on 16 vCPUs (AMD EPYC).", "r²SCAN+rVV10 single point (8 atoms, 8×8×8 k-mesh): 50 s on 4 vCPUs (AMD EPYC).", "Together these used 14 vCPU-minutes."]}}